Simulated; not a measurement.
{"formula": "KInP2O7", "space_group": "P2_1/c", "property": "lattice thermal conductivity", "of": {"temperature_K": 600}, "method": {"name": "the phonons' Boltzmann equation with three-phonon, four-phonon and isotope scattering, and wave-like tunnelling between branches, on forces from r²SCAN", "program": "The DFT code, phono3py 4.13 and FourPhonon 1.3, with our own scripts for the force constants", "known_error": "In our tests near 300 K, some in PBEsol, crystals that were too anharmonic for this method or had imaginary modes came out at 0.3 to 4 times the measured value."}, "notes": ["An element's sites are numbered in the order in which the structure lists them.", "Wavevectors q are in the reciprocal axes of the conventional cell.", "The remaining notes are on the crystal's structure and ground state.", "The gap in r²SCAN is typically 20 to 30% too narrow, by our tests."], "caution": "Some of these results are doubtful; see the notes after them.", "structure": {"cell": {"a": 7.421, "b": 10.495, "c": 8.462, "beta": 106.81}, "sites": [["K", "4e", 0.1717, 0.1781, 0.0604], ["In", "4e", 0.2351, 0.5983, 0.2576], ["P", "4e", 0.1293, 0.6013, 0.8227], ["P", "4e", 0.4446, 0.6411, 0.6945], ["O", "4e", 0.0109, 0.0027, 0.2156], ["O", "4e", 0.0689, 0.7316, 0.7448], ["O", "4e", 0.1285, 0.5968, 0.999], ["O", "4e", 0.3235, 0.6075, 0.5229], ["O", "4e", 0.3427, 0.5757, 0.8192], ["O", "4e", 0.3586, 0.0846, 0.7611], ["O", "4e", 0.4623, 0.717, 0.2359]], "relaxed_in": "r²SCAN", "starting_structure": "a measured one from the Crystallography Open Database"}, "values": {"conductivity_W_per_m_K": null}, "ground_state": {"method": "r²SCAN", "program": "dft", "energy_above_hull_meV_per_atom": 0, "magnetic_order": "none"}, "notes_on_the_results": {"notes": ["The conductivity isn't settled, since at 600 K the calculated widths of its phonons are on average 16.2% of their frequencies, counting none as over 100%, and we trust this perturbation theory only up to 8%. Without four-phonon scattering, whose calculated rates are unsure once they are so high, the mean width would be 8.0%. The fitted force constants give no imaginary phonon.", "The solution itself came to 0.80 W/(m K), as a mean over directions. That and the figures below may be far off, and count as no values. In our tests, crystals that were too anharmonic mostly came out at 0.4 to 0.9 times their measured conductivities, but CuI at 4 times. The force constants were fitted to the forces in 70 randomly displaced supercells, with Born charges found by perturbation theory with r²SCAN.", "By direction, the solution came to 0.73 W/(m K) along a, 0.75 along b and 0.92 along c.", "The heat capacity is 2.50 MJ/(m³ K). In displacements as large as classical thermal motion's, the cubic forces are 19% of the harmonic ones. The strongest bonds set that figure, which says little of a loosely held atom. Over all the modes, most of which carry little heat, the phonons' widths are on average 16.2% of their frequencies, and would be 8.0% without four-phonon scattering. Four-phonon collisions make 41% of the scattering of those that carry the heat.", "Half of the heat is carried by phonons below 63 cm⁻¹, and nine tenths below 586, in a spectrum that reaches 1265 and whose widest gap runs from 760 to 904. Half is carried by free paths of over 0.49 nm, in modes that hold 1.8% of the heat capacity. Half is carried by phonons that are faster than 2.0 km/s, and half by those that live longer than 0.33 ps. These medians follow whichever modes still carry the heat, so more scattering can raise them.", "By frequency, in steps of 200 cm⁻¹ from zero, the shares of the heat are 76, 8, 6, 1, 3 and 4%, with 1% above 1200. By branch, counted from the lowest at each wavevector, the first 6 carry 8, 18, 14, 10, 1 and 1%, and the other 126 together 48%.", "These are the 8 modes with the largest shares of the heat on this mesh of 125 wavevectors, each with its number of equivalent wavevectors, its frequency, speed and lifetime, and their joint share: branch 2 at q = (0, 1/5, 0), ×2, 25 cm⁻¹, 3.8 km/s, 4.2 ps, 5.3%; branch 3 at q = (0, 1/5, 0), ×2, 34 cm⁻¹, 4.9 km/s, 2.4 ps, 5.1%; branch 4 at q = (1/5, 0, −1/5), ×2, 47 cm⁻¹, 4.3 km/s, 1.7 ps, 4.1%; branch 2 at q = (0, 0, 1/5), ×2, 19 cm⁻¹, 2.5 km/s, 3.7 ps, 2.9%; branch 1 at q = (1/5, 0, 0), ×2, 23 cm⁻¹, 2.3 km/s, 3.1 ps, 2.3%; branch 2 at q = (0, 1/5, 1/5), ×4, 32 cm⁻¹, 3.2 km/s, 0.89 ps, 1.8%; branch 3 at q = (1/5, 1/5, −1/5), ×4, 37 cm⁻¹, 2.8 km/s, 0.88 ps, 1.5%; branch 1 at q = (0, 1/5, 0), ×2, 16 cm⁻¹, 2.5 km/s, 2.6 ps, 1.4%. The modes nearest Γ also stand for the longer waves that the mesh misses, so their shares, and those of the lowest frequencies, depend on the mesh. The four-phonon rates are sampled at random, so the lifetime and share of a mode that is scattered mostly that way can be far off.", "It would be 22% higher without four-phonon scattering, the same with one isotope of each element, and the same by relaxation times, which treat every collision as resisting the flow. Tunnelling between modes gives 79% of it, or 0.63 W/(m K), which is left out of the shares of the heat above. Our own correction for the longest sound waves, which phono3py's mesh samples poorly, gives 2% of the conductivity. In grains of 100 nm, whose walls scatter every phonon, it is 0.79 W/(m K), or 99% as much. That includes 0.63 W/(m K) of tunnelling, which was calculated again with the walls' scattering added to the modes' widths. Of the heat in those grains, tunnelling aside, half is carried below 69 cm⁻¹ and nine tenths below 587, and the lowest three branches carry 39%. With tunnelling, the conductivity within such a grain is 0.73 W/(m K) along a, 0.74 along b and 0.92 along c. Tunnelling isn't calculated again for the mean values without four-phonon scattering and with one isotope of each element, but is held at 0.63 W/(m K).", "By the fitted force constants, the lowest optical mode at Γ is 36 cm⁻¹, with 74% of its kinetic energy on O (31% on O3 and 17% on O6), 13% on P and 11% on K; and the lowest mode of the waves that double the cell, at q = (1/2, 0, 0), is 36 cm⁻¹, with 80% of its kinetic energy on O (31% on O3 and 16% on O4). Under 40 cm⁻¹ the fit can be off by tens of cm⁻¹, and can hide a weak instability. A mode can be low because its atoms are heavy, so these shares needn't show which atom is held most loosely.", "At 600 K its phonons are strongly damped. Heat then also shifts their frequencies, which is left out, and can change the value by a third or more. The widths and the four-phonon share may be too high, and the conductivity too low, since the crystal has stiff bonds, with phonons up to 1265 cm⁻¹, and where such bonds swing, as in a molecular ion, this method can overstate four-phonon scattering.", "A separate calculation of its harmonic spectrum, by frozen waves, found no imaginary mode at its own wavevectors."]}, "run_times": {"this_property": ["Drawing of randomly displaced supercells: 6 s on 4 vCPUs (Intel Xeon).", "r²SCAN single point, 74 runs: from 9 s (176 atoms, 1 k-point) to 1.7 min (220 atoms, 4 k-points) on 16 vCPUs, summing to 37 min.", "r²SCAN DFPT permittivity and Born charges with their ground state (44 atoms, 20 k-points, further k-points of its own for the field's response): 38 s on 16 vCPUs (AMD EPYC).", "phono3py and FourPhonon, phonon Boltzmann transport with three-phonon scattering and randomly sampled four-phonon processes, after a fit of force constants to given forces (44 atoms, 125 three-phonon q-points): 20 min on 16 vCPUs (AMD EPYC).", "Together these used 15 vCPU-hours."]}}